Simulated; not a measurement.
{"formula": "BaCaMg2Sn2", "space_group": "P-3m1", "property": "Mössbauer parameters", "of": {"nucleus": "119Sn"}, "method": {"name": "r²SCAN", "program": "dft", "known_error": "In our tests its isomer shifts missed 27 measured ones by 0.12 mm/s on average, and its splittings were typically a quarter off, and too large for tin(II)."}, "notes": ["The parameters are for atoms at rest. Velocities are for the γ ray of 23.87 keV. The splitting has the sign of eQVzz, for the excited level's tabulated quadrupole moment Q of −132 mb (Stone, IAEA, INDC(NDS)-0833, 2021).", "The isomer shift is against CaSnO₃ or SnO₂, from the density at the nucleus by a straight line that is fitted to the measured shifts of 27 sites. How well it ranks similar crystals hasn't been tested.", "Spin–orbit coupling is left out, which can move the gradients at and beside Sn. In our tests it moved some heavy elements' by next to nothing, and Bi's in Bi₂Se₃ by over half."], "structure": {"cell": {"a": 4.988, "c": 8.431}, "sites": [["Ba", "1a", 0, 0, 0], ["Ca", "1b", 0, 0, 0.5], ["Mg", "2d", "1/3", "2/3", 0.3276], ["Sn", "2d", "1/3", "2/3", 0.7213]], "relaxed_in": "r²SCAN", "starting_structure": "a calculated one from the Alexandria database"}, "values": {"sites": {"Sn": {"isomer_shift_mm_per_s": 1.8, "quadrupole_splitting_mm_per_s": -0.07, "Vzz_1e21_V_per_m2": 0.86, "asymmetry": 0, "Vzz_axis": "along c"}}}, "ground_state": {"method": "r²SCAN", "program": "dft", "energy_above_hull_meV_per_atom": 36, "magnetic_order": "none"}, "notes_on_the_results": {"notes": ["At Sn, a coarser mesh of k-points changes the quadrupole splitting by 0.01 mm/s.", "By Löwdin's projections, Sn's valence shell holds 1.52 s and 3.90 p electrons, of which the p orbital along the axis of Vzz holds 1.30 electrons, and the two across it 1.30 each on average. These counts move charge from anions to cations, so they compare only between sites with like neighbours, and to about 0.03 electron. In our tests an imbalance of under 0.2 electron followed the gradient poorly. In a few test crystals an s electron was worth about +3.6 mm/s of shift, and a p electron −0.4."]}, "run_times": {"this_property": ["r²SCAN single point with electric field gradients (6 atoms, 2,890 k-points): 13 s on 16 vCPUs (AMD EPYC).", "r²SCAN single point with electric field gradients (6 atoms, 1,352 k-points): 23 s on 4 vCPUs (AMD EPYC).", "r²SCAN single point (6 atoms, 576 k-points): 9 s on 4 vCPUs (AMD EPYC).", "Together these used 5.6 vCPU-minutes."]}}